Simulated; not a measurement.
{"material": "amorphous C₇₆Si₁₄O₁₀ at 2.637 g/cm³", "family": "covalent amorphous films", "design": {"base": "C", "second": "O", "second_percent": 10, "third": "Si", "third_percent": 14, "fourth": null, "fourth_percent": 0, "packing": 87}, "nominal_atomic_percent": {"C": 76.0, "O": 10.0, "Si": 14.0}, "method": "One cell of this glass, which learned potentials quenched from the melt and DFT then relaxed. One cell's values scatter about the glass's. Springs hindered gas molecules from forming while it was hot, and O from bonding to C or H. The density is an input. So fast a quench leaves far more dangling bonds than a real film has, and the composition may really crystallise or unmix. VASP then calculated the cells in r²SCAN+rVV10 at one k-point, without spin. A cell counts as relaxed if no force is over 0.15 eV/Å. A learned potential proposes how the ions follow a strain or a field, and directions in which it slides are pinned. That can leave one cell's modulus a fifth too high. The moduli are Voigt's averages, an upper bound. Neighbours are counted within 0.4 Å of the sum of their covalent radii but not across four-membered rings, and their means are over the atoms other than hydrogen. The mean bond length averages each kind of bond's median, and leaves out bonds to hydrogen. The formation energy is from the elements' crystals and molecules, whose runs had their own cutoff and k-meshes, with no correction. The electrons' responses are plain r²SCAN's. The spectrum is of independent electrons on a finer mesh, with the empty bands raised by HSE06's shift. The index is at 633 nm, from ε∞ in a finite field, with that spectrum's dispersion. A defect's absorption can pull a cell's index below √ε∞.", "check_against_measurements": {"summary": "Against measurements on deposited films, at their measured densities, this method's mean error, and its root-mean-square error in a change, were: Young's modulus 15% high and 31% (9 cases, and 4 with no value); index 31% high and 76% (10 cases, and 7 with no value); dielectric constant κ 4% low and 23% (13 cases, and 1 with no value). Over amorphous materials of all sorts, they were 1% high and 2% for 50 bond lengths, and 1% high and 13% for 53 coordination numbers. The index did no better than predicting no change. No formation energy or thermal conductivity was compared.", "properties": {"Young's modulus": {"bar": "missed, with an error in a change of 31%, against a bar of 22% and 143% for predicting no change", "least_change_taken_as_resolved": "37%"}, "dielectric constant κ": {"bar": "missed, with an error in a change of 23%, against a bar of 15% and 40% for predicting no change", "least_change_taken_as_resolved": "27%"}, "mean bond length": {"bar": "missed, with an error in a change of 2.7% among films, against a bar of 2% and 22% for predicting no change", "least_change_taken_as_resolved": "4%"}, "mean coordination number": {"bar": "missed, with an error in a change of 13% (15% among films), against a bar of 10% and 69% for predicting no change", "least_change_taken_as_resolved": "17%"}}, "failed": {"refractive index": "an error in a change of 76%, against a bar of 3.5% and 18% for predicting no change"}}, "atoms_in_the_cell": {"C": 76, "O": 10, "Si": 14}, "density_g_per_cm3": 2.637, "youngs_modulus_gpa": 280.859, "mean_coordination": 3.16, "mean_bond_length_angstrom": 1.565, "formation_energy_ev_per_atom": -0.017, "pressure_gpa": 2.718, "bulk_modulus_gpa": 174.495, "shear_modulus_gpa": 114.009, "hse06_gap_between_levels_at_gamma_ev": 0.308, "failures": ["It gave no response to a field. Its ε∞ was very uneven or far too large, as a level in the gap can make it, and is left out."], "structure_from_the_learned_potential": {"cubic_cell_side_angstrom": 9.737, "positions_angstrom": {"C": [[3.844, 2.649, 3.579], [4.345, 3.543, 1.55], [3.951, 6.683, 6.635], [3.973, 3.906, 2.875], [7.466, 0.852, 2.899], [7.72, 7.579, 9.226], [3.43, 9.634, 4.221], [8.046, 7.078, 2.762], [6.782, 0.849, 4.135], [4.243, 6.105, 7.955], [8.479, 2.151, 1.052], [3.814, 5.643, 0.59], [7.508, 4.405, 0.725], [4.722, 9.017, 2.094], [3.545, 5.264, 3.093], [6.76, 7.787, 0.502], [1.9, 7.575, 3.041], [4.667, 3.891, 8.881], [4.009, 1.578, 2.62], [3.172, 9.669, 8.479], [4.137, 7.968, 6.182], [6.421, 7.05, 4.695], [6.33, 4.558, 4.897], [8.079, 7.868, 6.778], [2.352, 8.505, 8.364], [6.863, 7.825, 1.956], [7.715, 7.05, 5.513], [2.383, 0.551, 6.278], [4.135, 2.701, 6.115], [0.207, 7.33, 0.704], [3.944, 0.196, 2.971], [6.143, 9.48, 4.782], [2.746, 1.03, 4.947], [7.378, 5.72, 2.921], [7.162, 7.92, 7.975], [5.97, 8.207, 4.125], [3.306, 6.006, 1.851], [9.344, 7.728, 2.003], [1.593, 7.246, 0.649], [7.666, 3.078, 0.199], [3.592, 2.232, 4.919], [3.903, 0.276, 9.617], [8.407, 0.79, 0.295], [0.592, 8.004, 3.092], [3.545, 6.454, 9.176], [7.69, 2.101, 2.336], [3.964, 2.017, 7.368], [4.369, 2.148, 1.372], [6.703, 2.072, 4.867], [8.493, 7.512, 4.281], [4.401, 4.388, 0.448], [6.754, 3.289, 4.222], [1.287, 8.546, 7.466], [4.803, 4.826, 7.844], [4.401, 2.502, 8.649], [3.537, 5.609, 5.689], [6.525, 5.758, 4.014], [7.222, 3.31, 2.88], [4.281, 1.625, 0.06], [2.479, 7.35, 9.251], [3.285, 5.988, 4.279], [3.466, 8.319, 4.89], [1.366, 9.363, 6.322], [5.119, 8.759, 6.897], [2.311, 6.978, 1.852], [3.164, 0.851, 7.389], [5.718, 8.248, 2.694], [7.427, 4.525, 2.115], [4.656, 9.049, 0.672], [5.594, 8.353, 9.603], [5.828, 8.374, 8.156], [0.297, 9.401, 5.262], [9.624, 8.282, 4.317], [5.841, 9.658, 6.131], [9.084, 7.008, 9.272], [2.839, 7.333, 4.147]], "O": [[0.082, 4.451, 9.152], [7.822, 5.057, 7.596], [0.414, 3.746, 2.852], [0.503, 1.953, 8.144], [1.611, 4.001, 5.184], [8.924, 4.2, 5.317], [1.6, 2.812, 0.58], [2.106, 3.983, 7.771], [0.745, 5.991, 6.744], [0.865, 1.159, 2.582]], "Si": [[0.019, 7.249, 7.524], [9.377, 0.609, 8.489], [6.755, 1.452, 6.636], [8.1, 9.322, 1.699], [4.859, 4.36, 6.064], [0.308, 3.404, 4.472], [1.106, 3.292, 8.831], [0.487, 2.533, 1.748], [7.814, 5.17, 5.966], [6.905, 1.737, 8.999], [1.944, 4.922, 6.445], [0.928, 1.176, 4.251], [8.529, 9.676, 6.452], [8.425, 5.242, 9.12]]}}, "structure_relaxed_by_dft": {"cubic_cell_side_angstrom": 9.737, "positions_angstrom": {"C": [[3.841, 2.645, 3.595], [4.389, 3.537, 1.577], [3.953, 6.691, 6.654], [4.008, 3.899, 2.903], [7.411, 0.808, 2.802], [7.743, 7.634, 9.24], [3.383, 9.618, 4.228], [8.019, 7.089, 2.756], [6.758, 0.8, 4.076], [4.264, 6.115, 7.971], [8.505, 2.164, 1.028], [3.831, 5.634, 0.602], [7.539, 4.436, 0.719], [4.672, 8.99, 2.108], [3.57, 5.256, 3.114], [6.806, 7.917, 0.554], [1.853, 7.534, 3.066], [4.72, 3.887, 8.901], [3.991, 1.574, 2.641], [3.117, 9.682, 8.526], [4.104, 7.987, 6.21], [6.41, 7.023, 4.708], [6.361, 4.517, 4.908], [8.08, 7.869, 6.79], [2.305, 8.494, 8.388], [6.78, 7.712, 2.005], [7.716, 7.048, 5.517], [2.376, 0.546, 6.293], [4.144, 2.683, 6.128], [0.197, 7.31, 0.71], [3.912, 0.176, 2.987], [6.104, 9.466, 4.75], [2.737, 1.034, 4.963], [7.375, 5.697, 2.922], [7.172, 7.953, 8.006], [5.931, 8.165, 4.133], [3.312, 5.991, 1.865], [9.307, 7.732, 1.983], [1.589, 7.221, 0.665], [7.693, 3.109, 0.181], [3.599, 2.223, 4.947], [3.842, 0.286, 9.66], [8.467, 0.838, 0.235], [0.557, 8.005, 3.084], [3.555, 6.457, 9.185], [7.691, 2.076, 2.287], [3.947, 2.01, 7.4], [4.379, 2.146, 1.401], [6.751, 2.032, 4.835], [8.465, 7.531, 4.283], [4.438, 4.384, 0.464], [6.776, 3.257, 4.207], [1.265, 8.539, 7.471], [4.818, 4.829, 7.859], [4.412, 2.49, 8.671], [3.547, 5.637, 5.701], [6.539, 5.719, 4.03], [7.223, 3.286, 2.853], [4.253, 1.628, 0.086], [2.462, 7.325, 9.258], [3.306, 5.983, 4.284], [3.413, 8.315, 4.914], [1.357, 9.369, 6.332], [5.106, 8.775, 6.906], [2.289, 6.937, 1.872], [3.139, 0.852, 7.427], [5.67, 8.185, 2.711], [7.433, 4.518, 2.105], [4.614, 9.06, 0.705], [5.606, 8.447, 9.623], [5.823, 8.432, 8.187], [0.276, 9.423, 5.257], [9.591, 8.309, 4.305], [5.81, 9.676, 6.119], [9.087, 7.017, 9.276], [2.813, 7.318, 4.161]], "O": [[0.135, 4.476, 9.124], [7.836, 5.048, 7.583], [0.439, 3.737, 2.834], [0.556, 2.008, 8.092], [1.64, 3.984, 5.18], [8.953, 4.198, 5.288], [1.634, 2.817, 0.571], [2.164, 4.027, 7.766], [0.732, 5.982, 6.717], [0.861, 1.144, 2.576]], "Si": [[0.012, 7.233, 7.517], [9.437, 0.669, 8.443], [6.759, 1.441, 6.594], [8.066, 9.322, 1.538], [4.87, 4.34, 6.08], [0.338, 3.402, 4.45], [1.176, 3.323, 8.822], [0.513, 2.521, 1.725], [7.844, 5.159, 5.952], [6.929, 1.855, 8.918], [1.962, 4.932, 6.429], [0.939, 1.171, 4.244], [8.531, 9.673, 6.453], [8.455, 5.236, 9.112]]}}, "run_times": ["melt and quenches on learned NEPs in LAMMPS, and an anneal on PET-MAD-S 1.6, 6 runs (100 atoms): 3,284 to 6,308 s each on 4 vCPUs (AMD EPYC, Intel Xeon).", "r²SCAN+rVV10 relaxation in VASP, 4 runs (100 atoms): 385 to 1,472 s each on 16 vCPUs (AMD EPYC).", "r²SCAN response to a field in VASP (100 atoms): 1,988 s on 16 vCPUs (AMD EPYC).", "r²SCAN+rVV10 force constants in VASP (100 atoms): 603 s on 16 vCPUs (AMD EPYC).", "r²SCAN+rVV10 elastic constants in VASP, 4 runs (100 atoms): 622 to 748 s each on 16 vCPUs (AMD EPYC, Intel Xeon).", "HSE06 levels in VASP, 2 runs (100 atoms): 70 to 73 s each on 16 vCPUs (AMD EPYC).", "r²SCAN optical spectrum in VASP, 2 runs (100 atoms): 180 to 220 s each on 16 vCPUs (AMD EPYC, Intel Xeon).", "r²SCAN response to a field in VASP, with no result: 2,614 s on 16 vCPUs (Intel Xeon)."]}